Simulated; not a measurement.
{"formula": "Ni3Se4", "space_group": "P-1", "property": "electric field gradients and quadrupole couplings", "method": {"name": "r²SCAN", "program": "our DFT code", "known_error": "In our tests on 74 crystals, none a known magnet or with a U, 83 quadrupole couplings lay typically 10% from the measured ones, but small ones can be far off, and in four salts with nearly degenerate d orbitals Fe's Mössbauer splittings were mostly 1.6 to 3 times too large."}, "notes": ["The gradients are for atoms at rest. Vzz is the tensor's principal value of largest size. A coupling is the size of eQVzz/h, for the isotope's tabulated quadrupole moment Q (Stone, IAEA, INDC(NDS)-0833, 2021). A site's number counts its element's sites in the structure's order.", "The gradients are those of the magnetic state, whose order, uneven filling of the orbitals or slight distortion can give a site a gradient or an asymmetry that the structure's symmetry forbids. Where it makes a site's atoms differ, the largest is given. An NQR line leaves out the hyperfine field of that order, which would split it.", "The remaining notes are on the crystal's structure and ground state.", "Without a U, r²SCAN can turn an insulating sulfide or selenide with moments into a metal, as r²SCAN did GaV₄S₈ in our tests, though most such metals had no gap in HSE06 either.", "r²SCAN can give a metal moments that are too large, or that the real one lacks, and can choose the wrong order."], "caution": "Some of these results are doubtful; see the notes after them.", "structure": {"cell": {"a": 3.741, "b": 6.147, "c": 6.116, "alpha": 63.39, "beta": 77.04, "gamma": 86.34}, "sites": [["Ni", "1a", 0, 0, 0], ["Ni", "2i", 0.3285, 0.2934, 0.4607], ["Se", "2i", 0.1136, 0.4561, 0.7466], ["Se", "2i", 0.4098, 0.0433, 0.2473]], "relaxed_in": "r²SCAN", "starting_structure": "a calculated one from the Alexandria database"}, "values": {"sites": {"Ni1": {"Vzz_1e21_V_per_m2": 2.52, "asymmetry": 0.29, "Vzz_axis": "at 74° to its shortest bond (to Se)", "isotope": "61Ni", "quadrupole_coupling_size_MHz": 9.86, "highest_NQR_line_MHz": 5.0}, "Ni2": {"Vzz_1e21_V_per_m2": 1.54, "asymmetry": 0.57, "Vzz_axis": "at 55° to its shortest bond (to Se)", "isotope": "61Ni", "quadrupole_coupling_size_MHz": 6.05, "highest_NQR_line_MHz": 3.18}, "Se1": {"Vzz_1e21_V_per_m2": -5.85, "asymmetry": 0.99}, "Se2": {"Vzz_1e21_V_per_m2": 9.4, "asymmetry": 0.88}}}, "ground_state": {"method": "r²SCAN", "program": "our DFT code", "energy_above_hull_meV_per_atom": 47, "magnetic_order": "antiferromagnetic"}, "notes_on_the_results": {"notes": ["By Löwdin's projections, Ni1's d orbitals hold 8.69 electrons, and dxy + dx²−y² − (dxz + dyz)/2 − dz² is +0.03, with z along the axis of Vzz; Ni2's d orbitals hold 8.71 electrons, and dxy + dx²−y² − (dxz + dyz)/2 − dz² is −0.05, with z along the axis of Vzz. These counts move charge from anions to cations, so they compare only between sites with like neighbours, and to about 0.03 electron. A positive imbalance makes Vzz more positive, but uneven p orbitals, which aren't counted, often outweigh it.", "The gradient at Ni1 and Ni2 is less sure than the known error says. In our repeats of gradients over 0.3 × 10²¹ V/m² that passed our other checks, our DFT code's and VASP's sizes differed by over a quarter at 17 of 48 sites of Ni and 12 of 44 of Ir, against 4% of all others.", "At Se1 and Se2, a coarser mesh of k-points may change the gradient by up to a quarter, or by 0.04 × 10²¹ V/m² where it is small.", "Where the asymmetry is near 1, Vzz's sign and axis say little.", "The remaining notes are on the crystal's structure and ground state.", "The crystal lies 47 meV per atom above another structure of this formula, one from the Materials Project in space group Fd-3m."]}, "run_times": {"this_property": ["Our DFT code, r²SCAN single point with electric field gradients, 2 runs (14 atoms, spin-polarised): 3.0 min (392 k-points) and 3.8 min (800 k-points) on 16 vCPUs (Intel Xeon).", "Our DFT code, r²SCAN single point (14 atoms, 432 k-points, spin-polarised): 3.2 min on 16 vCPUs (Intel Xeon).", "Together these used 2.7 vCPU-hours."]}}